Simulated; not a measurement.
{"formula": "Ba2Cu2HfSe5", "space_group": "C2/m", "property": "band gap", "method": {"name": "HSE06, without phonons or spin–orbit coupling, but for the values that name the coupling", "program": "dft", "known_error": "In our tests on nine compounds of Cu with an early transition metal, HSE06 was usually too wide, by 0.3 eV on average, and in two such oxides of Ag it was within 0.25."}, "notes": ["The change that spin–orbit coupling makes to the gap is from HSE06 made self-consistent with it.", "Coordinates of k are in the reciprocal axes of the conventional cell."], "structure": {"cell": {"a": 14.04, "b": 4.093, "c": 9.504, "beta": 115.76}, "sites": [["Ba", "4i", 0.1759, 0, 0.7024], ["Cu", "4i", 0.4499, 0, 0.7147], ["Hf", "2a", 0, 0, 0], ["Se", "2d", 0, 0.5, 0.5], ["Se", "4i", 0.1454, 0, 0.2996], ["Se", "4i", 0.3864, 0, 0.0511]], "relaxed_in": "r²SCAN+rVV10", "starting_structure": "a calculated one, made by putting other elements into a structure from the Materials Project or the Crystallography Open Database and relaxing it with the learned potential PET-OMat"}, "values": {"band_gap_eV": 0.75, "gap_type": "indirect", "valence_top_at": "Γ", "conduction_bottom_at": "zone-boundary point k = (1, 0, 0)", "least_direct_gap_eV": 1.01, "least_direct_gap_at": "zone-boundary point k = (1, 0, 0)", "band_gap_with_spin_orbit_eV": 0.68, "least_direct_gap_with_spin_orbit_eV": 0.96}, "ground_state": {"method": "r²SCAN+rVV10", "program": "dft", "energy_above_hull_meV_per_atom": 0, "band_gap_eV": 0.21, "band_gap_with_spin_orbit_eV": 0.18, "magnetic_order": "none"}, "run_times": {"this_property": ["HSE06 single point with band energies (10 atoms, 81 k-points, bands at 5 k-points): 46 s on 16 vCPUs (AMD EPYC).", "HSE06 single point (10 atoms, 81 k-points): 3.4 min on 16 vCPUs (AMD EPYC).", "HSE06 single point (10 atoms, 24 k-points): 15 s on 16 vCPUs (AMD EPYC).", "HSE06+SOC single point (10 atoms, 24 k-points): 92 s on 16 vCPUs (AMD EPYC).", "Together these used 96 vCPU-minutes."]}}